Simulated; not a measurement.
{"formula": "NiPdAu2", "space_group": "P4/mmm", "property": "magnetocrystalline anisotropy and orbital moments", "method": {"name": "r²SCAN with spin–orbit coupling, in the projected form, by second variation, summed by tetrahedra", "program": "dft", "known_error": "On 20 ferromagnetic metals in our tests, given their measured structures and orders, it had the measured easy direction for 16 and the anisotropy constant within a factor of two for 10, but another order can reverse its sign. r²SCAN has no unique form for spins that can tilt. On 60 random magnets with small cells, in the DFT code but with smearing, older PAW data and coarser k-meshes, the spin–orbit part in its multicollinear form, which we trust less, differed from the projected form's by a median of 21%, and had the other sign for 6. In the projected form, second variation came within 10% of self-consistent runs for 56 of the 58 of those that had both."}, "notes": ["In the calculated order, spins are opposed in half of the Ni–Ni pairs at 2.90 Å and in all at 4.10 Å. The real crystal's pattern can be another.", "The anisotropy is for 0 K, and includes the dipolar energy. We haven't tested the orbital moments against measurements.", "The remaining notes are on the crystal's structure and ground state.", "r²SCAN can give a metal moments that are too large, or that the real one lacks, and can choose the wrong order."], "caution": "Some of these results are doubtful; see the notes after them.", "structure": {"cell": {"a": 2.9, "c": 7.204}, "sites": [["Ni", "1a", 0, 0, 0], ["Pd", "1b", 0, 0, 0.5], ["Au", "2h", 0.5, 0.5, 0.231]], "relaxed_in": "r²SCAN", "starting_structure": "a calculated one from the Alexandria database"}, "values": {"anisotropy_constant_MJ_per_m3": 0.37, "anisotropy_energy_meV_per_magnetic_atom": 0.14, "easy_axis": "a", "hard_axis": "b", "direction_is_clear_of_the_k_point_error": true, "orbital_moments_μB": {"spins along a": {"Ni": 0.078}, "spins along c": {"Ni": 0.035}}}, "ground_state": {"method": "r²SCAN", "program": "dft", "energy_above_hull_meV_per_atom": 85, "magnetic_order": "antiferromagnetic"}, "notes_on_the_results": {"notes": ["Spin–orbit coupling is added to the collinear state by second variation. In r²SCAN the spin moments within atomic spheres are Ni ±0.80 μB.", "The easiest direction is a. Spins along c cost 0.140 meV per magnetic atom more, and along b, the hardest, 0.926. The barrier between the first two is K = 0.371 MJ/m³, to within about 0.063 from the k-points and how they are summed. The order has less symmetry than the crystal, and this is for the domain whose spins are reversed by the shortest step along b and kept by that along a.", "In meV per magnetic atom, the energy along c less that along a is made of +0.096 from spin–orbit coupling in second variation with smearing, +0.041 from removing the smearing and +0.003 from the dipolar fields between the atoms (without a sample's shape). Half the change in each element's spin–orbit energy is Ni +0.542, Pd +0.141, Au −0.442. That splits what two elements cause together equally between them, and would add up to the first part if second order were exact. Here the shares add up to +0.241, which is far from it, so they are at best a rough guide to which element causes the anisotropy.", "Orbital moments are means over a site's atoms, projected on orthogonalised (Löwdin) atomic orbitals, in second variation, and positive where parallel to the atom's spin.", "The elements' parts nearly cancel, so second variation may be far off a self-consistent result.", "The dipolar part is summed over the spin density of the run without spin–orbit coupling. It leaves out each atom's field on itself, taking an atom to be all the points that lie nearest to it.", "In its projected form, r²SCAN sees the spin density only along the direction that is being tested, so a tilt of the spins away from that direction has no exchange field.", "By the DFT code's own check, the state without spin–orbit coupling may be unstable. No lower one was sought, and it could have another anisotropy.", "The finest k-mesh has 11,232 points. The directions' energies are summed on it by tetrahedra, which have no smearing but converge more slowly with the k-mesh. The density, the spin and orbital moments and the elements' shares have a Gaussian smearing of 0.1 eV. The PAW data and the cutoff, of 528 eV, are the defaults of the DFT code."]}, "run_times": {"this_property": ["r²SCAN single point (8 atoms, 416 k-points, spin-polarised): 50 s on 4 vCPUs (Intel Xeon).", "NumPy and SciPy, dipolar sum over the spin density: 9 s on 4 vCPUs (Intel Xeon).", "r²SCAN single point with force-theorem magnetic anisotropy, continued from the converged state, 3 runs (8 atoms, 416 k-points, spin-polarised): from 78 s to 10 min (11,232-point k-mesh for the non-self-consistent bands) on 4 vCPUs (Intel Xeon), summing to 17 min.", "Together these used 73 vCPU-minutes."]}}